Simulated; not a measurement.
{"formula": "ZrPd8Cu2", "space_group": "C2/m", "property": "plasma frequency and Fermi velocity", "method": {"name": "r²SCAN", "program": "The DFT code and BoltzTraP2 26.3.1", "known_error": "In our tests on 28 metals, its plasma frequencies missed the measured ones by 13% in the median and were mostly too high, most of all in the magnets Fe and FeSn, at 1.7 and 2.6 times the measured."}, "notes": ["BoltzTraP2 interpolated the bands from 2740 irreducible k-points. The sums over the Fermi surface are at 300 K, without spin–orbit coupling. The plasma frequency is Drude's, unscreened. All electrons are taken to have one mean free path λ, which isn't calculated. Correlations that make electrons heavier are left out."], "values": {"plasma_frequency_eV": 3.34, "rms_fermi_velocity_1e5_m_per_s": 3.78, "resistivity_times_mean_free_path_1e-16_ohm_m2": 20.3, "lowest_plasma_frequency_eV": 3.12, "highest_plasma_frequency_eV": 3.63, "resistivity_times_mean_free_path_along_best_axis_1e-16_ohm_m2": 17.9, "resistivity_times_mean_free_path_along_worst_axis_1e-16_ohm_m2": 24.6}, "structure": {"cell": {"a": 13.844, "b": 3.992, "c": 6.156, "beta": 106.56}, "sites": [["Zr", "2a", 0, 0, 0], ["Pd", "4i", 0.0979, 0, 0.4613], ["Pd", "4i", 0.1829, 0, 0.9193], ["Pd", "4i", 0.3582, 0, 0.8027], ["Pd", "4i", 0.453, 0, 0.2721], ["Cu", "4i", 0.273, 0, 0.361]], "relaxed_in": "r²SCAN", "starting_structure": "a calculated one from the Alexandria database"}, "ground_state": {"method": "r²SCAN", "program": "dft", "energy_above_hull_meV_per_atom": 25, "magnetic_order": "none"}, "notes_on_the_results": {"notes": ["The plasma frequency is 3.63 eV at 31° from the normal to the ab plane, 3.24 along b and 3.12 at 10° from [10−1], with a root mean square of 3.34. On their own k-mesh, these sums have 0.44 states per eV and atom at the Fermi level.", "The resistivity times λ is 17.9 × 10⁻¹⁶ Ω m² at 31° from the normal to the ab plane, 19.4 along b and 24.6 at 10° from [10−1], with a harmonic mean of 20.3."]}, "run_times": {"this_property": ["r²SCAN single point with band energies, 11 runs (11 atoms, 315 k-points): from 17 s (bands at 128 k-points) to 30 s (bands at 685 k-points) on 16 vCPUs, summing to 4.0 min.", "BoltzTraP2, band interpolation and Boltzmann transport, 4 runs (11 atoms): from 3 s (6 bands, 128 irreducible k-points) to 46 s (7 bands, 2,740 irreducible k-points) on 4 vCPUs (AMD EPYC), summing to 59 s.", "Together these used 68 vCPU-minutes."]}}